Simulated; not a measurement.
{"formula": "C9H9NO4", "space_group": "P-1", "property": "orbital make-up of the electronic states", "method": {"name": "r²SCAN+rVV10, with Löwdin's projections of the states", "program": "our DFT code", "known_error": "In our tests on 61 crystals, our DFT code and VASP agreed within 0.05 eV on a centre and 1 point on a share nine times in ten, but another choice of orbitals often changes a share by 10 to 60% of itself, and typically moves a centre by 0.1 eV, or by 0.3 for an early metal's d and 0.7 for a metal's p."}, "notes": ["Our DFT code projects the states on free atoms' orbitals, made orthogonal by Löwdin's method, and our own script averages over energy, so counts and shares are approximate.", "A shell's centre is the mean energy of the middle 80% of its filled states, over all its element's atoms, and its marks are the means around their 10% and 90% points. Its count includes its share of the bonds, so a formally empty shell has one too.", "What a shell has below the lowest energy that is counted, as in the 2s bands of N, O and F, is left out, so its count can be short.", "Energies are from the valence-band top, and states are counted down to −12 eV. A shell may have gaps between its marks, so its centre is a mean and needn't be a level. Weight in a distant band can pull a mark far out, and the centre too.", "The shares of the highest filled and the lowest empty state are means over any states that are degenerate with them. Those within 0.3 eV can differ, since a flatter band nearby can outweigh that state.", "The rest of the states lies in shells that aren't named, such as most elements' outer s, or in no orbital, as between the atoms.", "The remaining notes are on the crystal's structure and ground state.", "In a crystal of molecules, the gap in r²SCAN+rVV10 was typically 35 to 45% narrower than by G₀W₀ in our tests."], "values": {"filled_shells": {"C 2p": {"electrons_per_atom": 2.7, "centre_eV": -4.63, "lower_mark_eV": -8.9, "upper_mark_eV": -0.9}, "H 1s": {"electrons_per_atom": 0.6, "centre_eV": -5.32, "lower_mark_eV": -9.9, "upper_mark_eV": -2.8}, "O 2p": {"electrons_per_atom": 4.5, "centre_eV": -3.99, "lower_mark_eV": -8.6, "upper_mark_eV": -1.4}, "N 2p": {"electrons_per_atom": 1.9, "centre_eV": -7.88, "lower_mark_eV": -9.5, "upper_mark_eV": -6.1}}, "shares_within_0.3_eV_of_the_valence_band_top_percent": {"C 2p": 90, "O 2p": 6, "H 1s": 3, "the rest": 1}, "shares_within_0.3_eV_of_the_conduction_band_bottom_percent": {"O 2p": 49, "N 2p": 34, "C 2p": 14, "H 1s": 1, "the rest": 3}, "shares_of_the_highest_filled_state_percent": {"C 2p": 91, "O 2p": 4, "H 1s": 3, "the rest": 1}, "shares_of_the_lowest_empty_state_percent": {"O 2p": 49, "N 2p": 34, "C 2p": 14, "H 1s": 1, "the rest": 3}}, "structure": {"cell": {"a": 6.945, "b": 8.096, "c": 8.408, "alpha": 75.65, "beta": 76.07, "gamma": 67.55}, "sites": [["C", "2i", 0.1073, 0.3609, 0.248], ["C", "2i", 0.183, 0.179, 0.3562], ["C", "2i", 0.1929, 0.1709, 0.5216], ["C", "2i", 0.2277, 0.0288, 0.1146], ["C", "2i", 0.2457, 0.0193, 0.291], ["C", "2i", 0.2558, 0.0065, 0.6288], ["C", "2i", 0.2836, 0.4193, 0.1372], ["C", "2i", 0.3085, 0.8571, 0.4031], ["C", "2i", 0.3101, 0.8468, 0.5701], ["H", "2i", 0.0025, 0.3652, 0.1671], ["H", "2i", 0.0144, 0.4653, 0.3238], ["H", "2i", 0.064, 0.1024, 0.0953], ["H", "2i", 0.1502, 0.2966, 0.5666], ["H", "2i", 0.2663, 0.0021, 0.7563], ["H", "2i", 0.2768, 0.8957, 0.0812], ["H", "2i", 0.3235, 0.1033, 0.0277], ["H", "2i", 0.3466, 0.6175, 0.9864], ["H", "2i", 0.3624, 0.7154, 0.6483], ["O", "2i", 0.2195, 0.5873, 0.0573], ["O", "2i", 0.3054, 0.5681, 0.4266], ["O", "2i", 0.4688, 0.319, 0.1228], ["O", "2i", 0.4733, 0.3429, 0.7726], ["N", "2i", 0.3844, 0.6827, 0.3474]], "relaxed_in": "r²SCAN+rVV10", "starting_structure": "a measured one from the Crystallography Open Database"}, "ground_state": {"method": "r²SCAN+rVV10", "program": "our DFT code", "energy_above_hull_meV_per_atom": 322, "magnetic_order": "none"}, "notes_on_the_results": {"notes": ["The remaining notes are on the crystal's structure and ground state.", "Its volume ends 8% smaller than in the measured structure from which it began. The calculation leaves out thermal and zero-point expansion."]}, "run_times": {"this_property": ["Our DFT code, r²SCAN+rVV10 single point with density of states (46 atoms, 48 k-points, 504-point k-mesh for the density of states): 1.7 min on 16 vCPUs (Intel Xeon)."]}}